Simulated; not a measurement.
{"conductor": "NiAl (CsCl type)", "boundary": "Σ5 (310)[001] symmetric tilt boundary", "disorientation_deg": 36.9, "guest": "P in place of Ni", "series": ["The resistance that guests add to the Σ5 (310)[001] symmetric tilt boundary of NiAl (CsCl type)", "The resistance that P adds to conductors' grain boundaries"], "method": "Landauer transmission at zero bias between two semi-infinite perfect crystals, from plane-wave PAW DFT in our DFT code, in r²SCAN, PBEsol and LAK (the meta-GGA of Lebeda, Aschebrock and Kümmel), all on one structure. The junction's potential comes from a slab of 110 atoms, with about 15 Å or more of each crystal, k-points that span 38 Å or more, a Gaussian smearing of 0.1 eV and no search for lower electronic states. Each crystal's potential comes from a bulk run of its own. The plane waves fade out smoothly around 480 eV in r²SCAN, 360 eV in PBEsol and 570 eV in LAK. The conductance per area, G, is averaged over the electrons' energies at 300 K, with the atoms at rest, and is summed over 792 inequivalent k-points in r²SCAN, which the program refined. With G₁ and G₂ the perfect crystals' ballistic conductances, the specific resistance is 1/G − (1/G₁ + 1/G₂)/2, a formula that takes the arriving electrons' directions to be randomised. 1 fΩ m² is 10⁻¹⁵ Ω m². Those sizes and methods are of the cell with 3.86 guests per nm². The clean boundary has the same cutoffs, in its own repeat.", "structure_found_by": "The clean boundary is flat, ordered and at 0 K. 664 trials on interatomic potentials, ranked by the learned potential PET-MAD, proposed its forms, at the crystal's own composition. r²SCAN relaxed the best in a periodic bicrystal, whose boundaries are about 13 Å apart, and this is the lowest that ended soundly, or the simplest that ties with it. It was then set between two perfect crystals at r²SCAN's lattice, which were held at the offset of that bicrystal's grains, and r²SCAN relaxed the 19 Å between them again, in a slab with about 7 Å or more of each. At 1.29 guests per nm², a learned potential proposed the guest's sites, r²SCAN relaxed 3 of them, and the lowest sound one was taken. Each denser cell starts from that site in a smaller repeat, with no new search, so it needn't be the lowest form at its coverage, and whether it would form wasn't calculated. Every cell was relaxed as a bicrystal with guests at one of its two boundaries, whose grains could part and slide, and then between perfect crystals as the clean one was. The guests are an ordered array, and not a random one. The dilute guest had no moment over 0.1 μB, so no cell has spin.", "tests": "On 15 ordered grain boundaries in 11 conductors, 25 Å of each crystal in the slab changed the resistance by at most 0.5%. Relaxing a region about 10 Å thicker around each of those boundaries changed its resistance by at most 2%. As a second code, SIESTA with TBtrans repeated 200 of our smaller ordered boundaries in PBEsol, on the same structures and by the same formula. Of those, 95 had a guest, and 183 were drawn at random. It gave no result on 2 more. Our DFT code's whole resistance differed from SIESTA's by a median 1.3%, and by at most 20%. In seven null tests, in which the guest was the host's own atom in a shaken supercell, the resistance came within 1.5% of the clean boundary's, and our margin for a real change is twice that. Without the refined run, what the guests add in the main method moved by a median 0.2% of the clean boundary's resistance, and by at most 3%, in 51 cells of 19 cases. A null test at copper's coherent twin was then 3.6% off, so without that run the margin is 7% at a boundary that reflects under a tenth.", "lab_check": "We found no usable measurement of what a known amount of an impurity adds to a boundary's resistance. On elemental metals' clean boundaries this method missed its lab check, as in earlier studies, since real polycrystals resisted up to several times as much.", "the_dilute_site": {"about": "In r²SCAN, PBEsol and RPBE, on r²SCAN's structures, scaled to each method's lattice, at a fixed length and at 0 K. A negative energy favours the boundary over the guest's lowest such site in the bulk. In 20 tests, twice the area moved such an energy by about 0.04 eV on average (3 to 6% of the mean size), and by 0.2 eV at most. The lab check above isn't of these energies.", "sort": "in place of Ni", "distance_from_the_boundary's_plane_A": 0.11, "segregation_energy_eV": {"r²SCAN": -2.16, "PBEsol": -1.93, "RPBE": -1.79}}, "by_coverage": [{"guests_per_nm2": 1.29, "guests'_spacing_along_their_rows_and_between_those_A": [8.6, 9.0], "doubts": ["Some of these results are doubtful; see the notes after them."], "results": {"r²SCAN": {"specific_resistance_fOhm_m2": 0.752, "conductance_per_fOhm_m2": 0.5711, "perfect_crystal's_ballistic_conductance_per_fOhm_m2": 1.0, "percent_of_channels_reflected": 42.9, "program's_estimate_of_the_k_sum's_error_in_the_conductance_percent": 0.9}, "PBEsol": {"specific_resistance_fOhm_m2": 0.725, "conductance_per_fOhm_m2": 0.5816, "perfect_crystal's_ballistic_conductance_per_fOhm_m2": 1.01, "percent_of_channels_reflected": 42.2, "program's_estimate_of_the_k_sum's_error_in_the_conductance_percent": 0.9}, "LAK": {"specific_resistance_fOhm_m2": 0.777, "conductance_per_fOhm_m2": 0.5618, "perfect_crystal's_ballistic_conductance_per_fOhm_m2": 0.997, "percent_of_channels_reflected": 43.7, "program's_estimate_of_the_k_sum's_error_in_the_conductance_percent": 0.9}}, "clean_boundary's_specific_resistance_fOhm_m2": {"r²SCAN": 0.575, "PBEsol": 0.556, "LAK": 0.595}, "added_resistance_fOhm_m2": {"r²SCAN": 0.177, "PBEsol": 0.17, "LAK": 0.182}, "added_as_percent_of_the_clean": {"r²SCAN": 31, "PBEsol": 30, "LAK": 31}, "agreement": "All 3 methods with a value have it raise the resistance, by 30% to 31%.", "in_r²SCAN": {"guest's_neighbours_within_1.25_times_its_shortest_bonds_A": {"Ni": [2.14, 2.19, 2.27, 2.3, 2.41], "Al": [2.34, 2.43]}, "widening_over_the_clean_boundary_A": 0.09, "grains'_slide_from_the_start_A": 0.06, "largest_change_in_a_distance_under_3.5_A_from_the_start_A": 0.03, "guest's_Bader_charge_e": "left out, as the program doubted its basins"}, "notes_on_the_results": {"doubts": ["In r²SCAN and PBEsol and LAK this cell or the clean one lacks the second, refined self-consistent run, so their difference is less sure."]}}, {"guests_per_nm2": 3.86, "guests'_spacing_along_their_rows_and_between_those_A": [2.9, 9.0], "doubts": ["Some of these results are doubtful; see the notes after them."], "results": {"r²SCAN": {"specific_resistance_fOhm_m2": 1.28, "conductance_per_fOhm_m2": 0.4381, "perfect_crystal's_ballistic_conductance_per_fOhm_m2": 1.0, "percent_of_channels_reflected": 56.2, "program's_estimate_of_the_k_sum's_error_in_the_conductance_percent": 0.7}, "PBEsol": {"specific_resistance_fOhm_m2": 1.22, "conductance_per_fOhm_m2": 0.4518, "perfect_crystal's_ballistic_conductance_per_fOhm_m2": 1.01, "percent_of_channels_reflected": 55.1, "program's_estimate_of_the_k_sum's_error_in_the_conductance_percent": 0.7}, "LAK": {"specific_resistance_fOhm_m2": 1.34, "conductance_per_fOhm_m2": 0.4272, "perfect_crystal's_ballistic_conductance_per_fOhm_m2": 0.997, "percent_of_channels_reflected": 57.2, "program's_estimate_of_the_k_sum's_error_in_the_conductance_percent": 0.8}}, "clean_boundary's_specific_resistance_fOhm_m2": {"r²SCAN": 0.575, "PBEsol": 0.556, "LAK": 0.595}, "added_resistance_fOhm_m2": {"r²SCAN": 0.709, "PBEsol": 0.663, "LAK": 0.743}, "added_as_percent_of_the_clean": {"r²SCAN": 123, "PBEsol": 119, "LAK": 125}, "agreement": "All 3 methods with a value have it raise the resistance, by 119% to 125%.", "in_r²SCAN": {"guest's_neighbours_within_1.25_times_its_shortest_bonds_A": {"Ni": [2.21, 2.21, 2.37, 2.37], "Al": [2.34, 2.54]}, "widening_over_the_clean_boundary_A": 0.22, "grains'_slide_from_the_start_A": 0.18, "largest_change_in_a_distance_under_3.5_A_from_the_start_A": 0.21, "guest's_Bader_charge_e": "left out, as the program doubted its basins"}, "notes_on_the_results": {"doubts": ["In r²SCAN and PBEsol and LAK this cell or the clean one lacks the second, refined self-consistent run, so their difference is less sure."]}}], "the_boundary": {"about": "In r²SCAN, for the clean boundary in the periodic bicrystal. A bond joins unlike atoms within 3.1 Å. An atom is disturbed if its neighbours lie, as a root mean square, over a tenth of the shortest bond from their places in either grain.", "lattice_constants_A": [2.864, 2.864, 2.864], "energy_J_m2": 1.22, "excess_volume_A3_per_A2": 0.39, "repeat's_area_A2": 25.9, "the_boundary's_plane_is": "a mirror", "disturbed_atoms_per_nm2": 38.6, "net_bonds_missing_per_nm2": 15.4, "shortest_distances_A": {"bicrystal": {"Al–Al": 2.55, "Al–Ni": 2.41, "Ni–Ni": 2.36}, "bulk": {"Al–Al": 2.86, "Al–Ni": 2.48, "Ni–Ni": 2.86}}}, "structure_at_3.86_guests_per_nm2": {"guest's_place_among_the_atoms_between_counted_from_0": 19, "repeat_in_the_plane_A": [[2.8638, 0.0, 0.0], [0.0, 9.056, 0.0]], "lower_crystal": {"fills_the_heights_below_A": 3.372, "vectors_A": [[2.8638, 0.0, 0.0], [0.0, 9.056, 0.0], [0.0, -2.7168, 0.9056]], "atoms_A": [["Ni", 0.004, 0.002, 6.541], ["Al", 1.436, -0.904, 8.352]]}, "atoms_between_A": [["Al", 1.436, 3.631, 3.823], ["Ni", 0.004, 8.151, 3.826], ["Al", 1.436, 0.915, 4.722], ["Ni", 0.004, 5.43, 4.749], ["Al", 1.436, 7.249, 5.64], ["Ni", 0.004, 2.733, 5.621], ["Ni", 0.004, 0.04, 6.533], ["Al", 1.436, 4.522, 6.572], ["Ni", 0.004, 6.328, 7.464], ["Al", 1.436, 1.848, 7.434], ["Al", 1.436, 8.165, 8.297], ["Ni", 0.004, 3.614, 8.437], ["Ni", 0.004, 0.958, 9.217], ["Al", 1.436, 5.417, 9.283], ["Ni", 0.004, 7.252, 10.104], ["Al", 1.436, 2.707, 10.293], ["Al", 1.436, 9.037, 10.927], ["Ni", 0.004, 4.53, 11.156], ["Al", 1.436, 6.445, 11.89], ["P", 1.436, 1.1, 12.979], ["Ni", 0.004, 8.278, 13.176], ["Al", 1.436, 3.928, 13.214], ["Ni", 0.004, 2.096, 14.339], ["Al", 1.436, 6.554, 14.499], ["Ni", 0.004, 4.658, 15.231], ["Al", 1.436, 0.141, 15.326], ["Al", 1.436, 2.91, 16.208], ["Ni", 0.004, 7.423, 16.264], ["Ni", 0.004, 1.098, 17.082], ["Al", 1.436, 5.591, 17.102], ["Ni", 0.004, 3.801, 18.008], ["Al", 1.436, 8.344, 18.043], ["Al", 1.436, 1.989, 18.916], ["Ni", 0.004, 6.517, 18.916], ["Al", 1.436, 4.706, 19.827], ["Ni", 0.004, 0.188, 19.841], ["Al", 1.436, 7.424, 20.737], ["Ni", 0.004, 2.892, 20.729], ["Al", 1.436, 1.086, 21.645], ["Ni", 0.004, 5.613, 21.634], ["Al", 1.436, 3.801, 22.542], ["Ni", 0.004, 8.327, 22.554]], "upper_crystal": {"fills_the_heights_above_A": 22.999, "vectors_A": [[-2.8638, 0.0, 0.0], [0.0, -9.056, 0.0], [0.0, 2.7168, 0.9056]], "atoms_A": [["Ni", 2.868, 3.799, 18.018], ["Al", 1.436, 4.705, 19.83]]}}, "run_times": ["r²SCAN relaxation between two leads, in our DFT code (74 atoms): 13 s on one H200.", "r²SCAN relaxation of a bicrystal and its third vector, in our DFT code (168 atoms): 92 s on 32 vCPUs (AMD EPYC).", "r²SCAN relaxation of a bicrystal and its third vector, in our DFT code (168 atoms): 9 s on one H200.", "r²SCAN relaxation between two leads, in our DFT code, 2 runs (74 to 210 atoms): 143 to 383 s each on 32 vCPUs (Intel Xeon).", "r²SCAN transmission in our DFT code (318 atoms): 288 s on one H100.", "PBEsol transmission in our DFT code (318 atoms): 232 s on one H100.", "LAK transmission in our DFT code (318 atoms): 314 s on one H100.", "r²SCAN transmission in our DFT code, 2 runs (110 atoms): 701 to 1,348 s each on 32 vCPUs (AMD EPYC 9755, Intel Xeon).", "PBEsol transmission in our DFT code, 2 runs (110 atoms): 634 to 1,099 s each on 32 vCPUs (Intel Xeon).", "LAK transmission in our DFT code, 2 runs (110 atoms): 536 to 1,506 s each on 32 vCPUs (AMD EPYC, AMD EPYC 9755).", "r²SCAN relaxation of a bicrystal and its third vector, in our DFT code, 2 runs (56 atoms): 21 to 559 s each on 16 vCPUs (AMD EPYC, Intel Xeon)."]}